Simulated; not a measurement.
{"formula": "Ce3Cu4As4O2", "space_group": "I4/mmm", "property": "relaxed structure and formation energy", "method": {"name": "r²SCAN", "program": "dft", "known_error": "On compounds other than oxides and halides in our tests, it missed measured formation enthalpies by 0.06 eV per atom and volumes by 1.6% on average. Its competing phases and elements may have used any of our builds. Put on one zero, their energies agreed within 0.13 meV per atom in nine of ten, but about one magnetic run in fifty ended in another state."}, "notes": ["A learned potential took the relaxation's first steps, and DFT finished it. No distortion of lower symmetry was looked for, except any that an order of spins or orbitals brings, so the crystal may be unstable against one.", "The hull is built from a list of measured and predicted phases of these elements, in the same method. Most of those were relaxed by a learned potential and then loosely by DFT, which in a few left the potential's cell as it was.", "In our tests the cohesive energies of 22 transition metals missed by 0.4 eV per atom on average, and a compound carries its elements' errors in proportion.", "The states at the Fermi level are averaged over about 0.1 eV.", "A label such as Ce1 counts that element's sites, in the structure's order.", "The formation energy is relative to fcc Ce, fcc Cu, black As (not its usual form) and O₂ molecules.", "Our list of phases has no other structure of this formula, so none was compared.", "r²SCAN leaves the 4f electron of trivalent Ce at the Fermi level, which can make an insulator a metal. A partly filled 4f shell has several states in r²SCAN, and a calculation can end in one that is up to 0.1 eV per atom above the lowest. r²SCAN binds monovalent Cu in oxides too weakly against divalent Cu and the metal, by about 0.1 eV for each Cu atom in our test against measurement. So it makes Cu₂O unstable against CuO and Cu, though the real one is stable.", "r²SCAN can give a metal moments that are too large, or that the real one lacks, and can choose the wrong order.", "The moment on Ce is the spin alone, without the orbital moment, which opposes the spin and is usually larger."], "caution": "Some of these results are doubtful; see the notes after them.", "values": {"formation_energy_eV_per_atom": -1.493, "energy_above_hull_meV_per_atom": 13, "cohesive_energy_eV_per_atom": 4.93, "band_gap_eV": 0.0, "states_at_fermi_level_per_eV_per_atom": 0.65, "unenhanced_sommerfeld_coefficient_mJ_per_K2_per_mol_of_atoms": 1.52, "density_g_per_cm3": 7.48, "volume_Å3_per_atom": 17.19, "magnetic_order": "antiferromagnetic", "kind_of_order_is_decided_in_this_method": true, "net_moment_μB_per_formula_unit": 0.0, "dimensions_of_bonding": 3, "is_polar": false, "nearest_neighbours_Å": {"Ce–O": 2.35, "Cu–As": 2.42, "Ce–As": 3.13}, "neighbours": {"Ce1": "8 As at 3.13 Å and 8 Cu at 3.41 Å [2 more As at 4.10 Å]", "Ce2": "4 O at 2.35 Å and 4 As at 3.26 Å [1 more As at 4.04 Å]", "Cu": "4 As (2 at 2.42 and 2 at 2.47 Å), 4 Cu at 2.84 Å and 2 Ce at 3.41 Å [CuAs₄ tetrahedron]", "As1": "4 Cu at 2.42 Å and 4 Ce at 3.26 Å", "As2": "4 Cu at 2.47 Å, 1 As at 2.62 Å and 4 Ce at 3.13 Å", "O": "4 Ce at 2.35 Å"}, "shortest_distances_of_other_pairs_Å": {"Ce–Ce": 3.74}, "lowest_mixture_of_other_formulas": [{"formula": "CeCuAsO", "space_group": "P4/nmm", "share_of_atoms": 0.615, "formation_energy_eV_per_atom": -1.969, "structure_is_from": "OQMD"}, {"formula": "CeCuAs2", "space_group": "P4/nmm", "share_of_atoms": 0.308, "formation_energy_eV_per_atom": -0.955, "structure_is_by_analogy": true}, {"formula": "Cu", "share_of_atoms": 0.077}], "energy_above_that_mixture_meV_per_atom": 13}, "structure": {"cell": {"a": 4.016, "c": 27.707}, "sites": [["Ce", "2a", 0, 0, 0], ["Ce", "4e", 0, 0, 0.294], ["Cu", "8g", 0, 0.5, 0.0995], ["As", "4e", 0, 0, 0.1481], ["As", "4e", 0, 0, 0.4527], ["O", "4d", 0, 0.5, 0.25]], "relaxed_in": "r²SCAN", "before_relaxation": {"source": "a calculated one, made by putting other elements into a structure from the Materials Project or the Crystallography Open Database and relaxing it with the learned potential PET-OMat", "space_group": "I4/mmm", "cell": {"a": 3.982, "c": 28.003}, "sites": [["Ce", "2a", 0, 0, 0], ["Ce", "4e", 0, 0, 0.2942], ["Cu", "8g", 0, 0.5, 0.1018], ["As", "4e", 0, 0, 0.1522], ["As", "4e", 0, 0, 0.4517], ["O", "4d", 0, 0.5, 0.25]]}}, "notes_on_the_results": {"notes": ["Through its 8 As, Ce1 shares faces with 4 Ce, edges with 4 Ce and 8 Cu, and corners with 16 Cu. Through its 4 As and 4 O, Ce2 shares faces with 4 Ce, edges with 4 Ce and 4 Cu, and corners with 4 Ce and 8 Cu. Through its 4 As, Cu shares edges with 4 Ce and 4 Cu, and corners with 8 Ce and 4 Cu (Cu–As–Cu 109 to 112°).", "In its magnetic order, a distortion shifts atoms by up to 0.03 Å, which is averaged out in the structure that is given."]}, "run_times": {"relaxation_and_ground_state": ["The learned potential PET-MAD, first guess at the structure, which DFT may not use (13 atoms): 16 s on 4 vCPUs (AMD EPYC).", "r²SCAN single point, 5 runs (13 atoms, spin-polarised): from 59 s (49 k-points) to 2.3 min (200 k-points, light settings) on 4 vCPUs (AMD EPYC), summing to 9.1 min.", "r²SCAN single point, 5 runs (spin-polarised): from 41 s to 3.3 min (both of those: 26 atoms, 100 k-points, light settings) on 16 vCPUs, summing to 9.3 min.", "r²SCAN relaxation (13 atoms, 200 k-points, spin-polarised, 8 steps): 76 s on 16 vCPUs (AMD EPYC).", "r²SCAN single point (13 atoms, 243 k-points, light settings): 14 s on 4 vCPUs (AMD EPYC).", "r²SCAN single point, 2 runs (26 atoms, spin-polarised): 98 s (100 k-points, light settings) and 2.9 min (196 k-points) on 16 vCPUs (Intel Xeon).", "r²SCAN relaxation (26 atoms, 100 k-points, spin-polarised, 6 steps): 1.8 min on 16 vCPUs (AMD EPYC).", "r²SCAN single point with band energies (26 atoms, 196 k-points, bands at 146 k-points, spin-polarised): 2.6 min on 16 vCPUs (AMD EPYC).", "Together these used 5.8 vCPU-hours."]}}